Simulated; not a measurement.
{"formula": "LaFeC", "space_group": "C2/m", "property": "altermagnetism and spin splitting", "method": {"name": "r²SCAN", "program": "dft", "known_error": "Its classing of a given order agreed with a second analysis for all 137 antiferromagnets in our tests, so it is as sure as the calculated order and structure."}, "notes": ["In the calculated order, spins are opposed in all of the Fe–Fe pairs at 2.45 Å and in none at 2.47 Å. The real crystal's pattern can be another.", "The remaining notes are on the crystal's structure and ground state.", "r²SCAN puts the magnetic metals Cr, Fe and Co too low in energy beside many of their compounds, so one that has been made can seem unstable, most of all where that element is among its competing phases.", "r²SCAN can give a metal moments that are too large, or that the real one lacks, and can choose the wrong order."], "structure": {"cell": {"a": 11.469, "b": 5.261, "c": 3.707, "beta": 109.2}, "sites": [["La", "4i", 0.1552, 0, 0.3944], ["Fe", "4i", 0.4253, 0, 0.1759], ["C", "4i", 0.3989, 0, 0.6464]], "relaxed_in": "r²SCAN", "starting_structure": "a calculated one from the Alexandria database"}, "values": {"is_altermagnet": false, "largest_spin_moment_within_a_sphere_μB": 1.66}, "ground_state": {"method": "r²SCAN", "program": "dft", "energy_above_hull_meV_per_atom": 87, "magnetic_order": "antiferromagnetic"}, "notes_on_the_results": {"notes": ["It isn't an altermagnet, since a translation takes one spin's atoms to the other's, which makes the two spins' bands the same at every k-point. None of the orders that were searched is one."]}}